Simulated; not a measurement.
{"formula": "CsKFe2S4", "space_group": "C2", "property": "refractive index and optical absorption", "method": {"name": "r²SCAN+rVV10 by independent particles, moved to HSE06's gap, without excitons, local fields, phonons or spin–orbit coupling", "program": "dft", "known_error": "We have no test on magnets, and in our tests on 54 other crystals with direct gaps over 1.2 eV, it missed the refractive index measured below the gap by 3% on average."}, "notes": ["In a magnet one shift for all transitions is crude, and those within an ion's own shell, which colour many such crystals, are missing.", "HSE06 can open a false gap in a magnetic chalcogenide, pnictide or intermetallic compound of V, Cr, Fe, Co or Ni that is really a metal, or make a real gap far too wide: in one of our tests three times the measured one.", "The onsets share the error of HSE06's gap. In our tests on 44 magnetic insulators of 3d metals, HSE06 missed the measured gap, mostly an edge of absorption, by 0.7 eV on average, and was usually too wide.", "Coordinates of k are in the reciprocal axes of the conventional cell.", "The remaining notes are on the crystal's structure and ground state.", "Without a U, the gap in r²SCAN+rVV10 of a compound with moments on an open d shell can be several times too narrow.", "r²SCAN+rVV10 can choose the wrong magnetic order, or give one to a crystal that really has none."], "structure": {"cell": {"a": 7.189, "b": 11.79, "c": 5.448, "beta": 112.12}, "sites": [["Cs", "2a", 0, 0, 0], ["K", "2b", 0, 0.2888, 0.5], ["Fe", "2a", 0, 0.6466, 0], ["Fe", "2b", 0, 0.6512, 0.5], ["S", "4c", 0.1837, 0.5419, 0.3455], ["S", "4c", 0.1941, 0.7518, 0.8499]], "relaxed_in": "r²SCAN+rVV10", "starting_structure": "a calculated one from the Open Quantum Materials Database"}, "values": {"refractive_index_at_long_wavelengths": 2.22, "electronic_permittivity": 4.91, "refractive_index_at_589_nm": 2.42, "refractive_index_at_589_nm_by_polarisation": {"along b": 2.26, "nearly perpendicular to the bc plane": 2.32, "at 3° from c": 2.66}, "birefringence_at_long_wavelengths": 0.294, "birefringence_at_589_nm": 0.401, "abbe_number": null, "onset_of_direct_absorption_at_1_per_μm_eV": 2.7, "onset_above_band_gap_eV": 0.22, "onset_of_direct_absorption_at_10_per_μm_eV": 3.03, "direct_absorption_at_589_nm_per_μm": 0, "efficiency_of_an_ideal_solar_cell_0.5_μm_thick_by_direct_absorption_percent": 7.9}, "ground_state": {"method": "r²SCAN+rVV10", "program": "dft", "energy_above_hull_meV_per_atom": 14, "magnetic_order": "ferrimagnetic"}, "notes_on_the_results": {"notes": ["Every transition is moved up by 1.20 eV, which makes the least direct gap 2.67 eV, as in HSE06. The band gap in HSE06 is 2.48 eV, and without a phonon or the flip of a spin nothing is absorbed between the two.", "The transition across r²SCAN+rVV10's least direct gap, at the zone-boundary point k = (0, 0, 0.5), is weak: its Kane energy 2|p|²/m is 0.24 eV, as a mean over polarisations. The first transition at that point whose mean Kane energy is 1 eV or more lies 1.80 eV higher.", "Some polarisation reaches 1 per μm at 2.67 eV, and at 2.96 eV all of them do, a spread of 0.28 eV. The first polarisation lies at 9° from a and the last at 12° from c, 71° apart.", "Up to 10 eV, the mean ε₂, smoothed by 0.1 eV, has peaks of 6.9 at 3.4 eV, 5.8 at 4.0 eV, 4.0 at 5.3 eV and 4.2 at 8.2 eV.", "The mean index rises by 0.2492 from 656 to 486 nm, for an Abbe number of 5.7, which doesn't count, since the crystal absorbs at or near those wavelengths.", "Sunlight (AM1.5G) offers 6.4 mA/cm² above the band gap of 2.48 eV, of which a film 500 nm thick on a mirror, with no reflection at its front, absorbs 4.0 by direct transitions. With only the radiative loss of a perfect absorber with that gap, a film's efficiency would be 7.9%.", "The remaining notes are on the crystal's structure and ground state.", "Its opposed Fe moments are equal, as in an antiferromagnet, and it counts as ferrimagnetic only because no symmetry relates their sites."]}, "run_times": {"this_property": ["HSE06 single point with band energies (8 atoms, 30 k-points, bands at 4 k-points, spin-polarised): 33 s on 16 vCPUs (Intel Xeon).", "r²SCAN+rVV10 single point with independent-particle optics (8 atoms, 192 k-points, 86 bands, k·p interpolation between the k-points, spin-polarised): 26 s on 16 vCPUs (AMD EPYC).", "r²SCAN+rVV10 single point with independent-particle optics (8 atoms, 192 k-points, 1 k-point for the optics, 23 empty bands, spin-polarised): 40 s on 16 vCPUs (Intel Xeon).", "Together these used 26 vCPU-minutes."]}}